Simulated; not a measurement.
{"material": "amorphous Mo₆₄Si₂₀Au₁₆", "family": "amorphous metals", "design": {"base": "Mo", "second": "Au", "second_percent": 16, "third": "Si", "third_percent": 20, "fourth": null, "fourth_percent": 0}, "nominal_atomic_percent": {"Au": 16.0, "Mo": 64.0, "Si": 20.0}, "method": "The learned potential PET-MAD-S 1.6 cooled 6 melts of about 100 atoms (starting temperature 2200 to 2400 K) at 24 to 26 K/ps, with its pressure corrected to DFT's, to 45% of their starting temperature, and then to 300 K in a few ps. r²SCAN then relaxed each glass's atoms and volume at 0 K. So fast a quench leaves more disorder than a real glass has, and the composition may really crystallise or unmix. VASP then calculated the cells in r²SCAN at one k-point, without spin. A cell counts as relaxed if no force is over 0.15 eV/Å. For the moduli, our DFT code relaxed the atoms of each cell further, to a tolerance of 0.01 eV/Å, in r²SCAN at one k-point, at VASP's volume and with spin treated as in VASP. In the cells that gave moduli, no atom moved by more than 0.04 Å. Our DFT code then relaxed the atoms again under each of six strains, at ±1%. A cell gives no moduli if an atom then moves by over 0.15 Å. The cells that stay elastic may be stiffer than the others. One k-point is coarse for a metal, so a finer mesh could move the moduli either way. The moduli are Voigt's averages, an upper bound. Neighbours are counted within the mean of their solid-angle shells, and their means are over the atoms. The mean bond length averages each kind of bond's median. The formation energy is from the elements' crystals and molecules, whose runs had their own cutoff and k-meshes, with no correction.", "check_against_measurements": {"summary": "Against measurements on amorphous metals, this method's mean error, and its root-mean-square error in a change, were: density 3% high and 9% (31 cases); Young's modulus 9% low and 17% (58 cases, and 2 with no value). Over amorphous materials of all sorts, they were 1% high and 2% for 50 bond lengths, and 1% high and 13% for 53 coordination numbers. No formation energy or thermal conductivity was compared. Magnetisations were compared almost only for alloys rich in Fe, Co and Ni. The spins start parallel, so a dilute alloy can keep a moment here and really be no ferromagnet, as Co₄₅Y₅₅ did, with 0.12 T. Moduli for which DFT relaxed the atoms under strain, as here, weren't compared with measurements. In those that were, a learned potential proposed how the atoms shift, which relaxes them less fully, and so gives stiffer values. So this record's method is probably further below measured moduli, on average, than that comparison shows.", "properties": {"density": {"bar": "missed, with an error in a change of 9%, against a bar of 5.5% and 80% for predicting no change", "least_change_taken_as_resolved": "10%"}, "Young's modulus": {"bar": "unchecked", "least_change_taken_as_resolved": "22%"}}}, "caution": "Some of these results are doubtful; see the notes after them.", "density_g_per_cm3": {"mean": 10.375, "standard_error": 0.014, "cells": 6}, "youngs_modulus_gpa": {"mean": 132.166, "standard_error": 6.918, "cells": 4}, "mean_coordination": {"mean": 12.2, "standard_error": 0.039, "cells": 6}, "mean_bond_length_angstrom": {"mean": 2.813, "standard_error": 0.003, "cells": 6}, "formation_energy_ev_per_atom": {"mean": 0.089, "standard_error": 0.003, "cells": 6}, "reuss_lower_bound_on_youngs_modulus_gpa": 124.246, "neighbours": {"Au": {"Au": {"number": 3.125, "median_distance_angstrom": 2.914}, "Mo": {"number": 6.521, "median_distance_angstrom": 2.91}, "Si": {"number": 2.177, "median_distance_angstrom": 2.618}}, "Mo": {"Au": {"number": 1.63, "median_distance_angstrom": 2.91}, "Mo": {"number": 8.714, "median_distance_angstrom": 2.89}, "Si": {"number": 2.518, "median_distance_angstrom": 2.637}}, "Si": {"Au": {"number": 1.742, "median_distance_angstrom": 2.618}, "Mo": {"number": 8.058, "median_distance_angstrom": 2.637}, "Si": {"number": 0.583, "median_distance_angstrom": 2.986}}}, "notes_on_the_results": {"remarks": ["Cell 2 gave no elastic constants. An atom moved by over 0.15 Å under a strain of 1%, which doesn't count as elastic.", "Cell 3 gave no elastic constants. An atom moved by over 0.15 Å under a strain of 1%, which doesn't count as elastic.", "For Si–Si, over half of the pairs counted lie more than 0.4 Å beyond the sum of their covalent radii, so the figures may take in near contacts as well as bonds."]}, "run_times": ["tight r²SCAN relaxation in our DFT code, 6 runs (100 atoms): 41 to 60 s each on 16 vCPUs (AMD EPYC, Intel Xeon).", "r²SCAN relaxations in our DFT code at a strain of each sign, 31 runs (100 atoms): 60 to 228 s each on 16 vCPUs (AMD EPYC, Intel Xeon)."]}